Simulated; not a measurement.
{"material": "amorphous SiO₂/largely crystalline HfO₂ with an oxide layer of 50% Dy and 50% V", "family": "dipole layers between amorphous silica and largely crystalline hafnia", "design": {"dopant": "Dy", "codopant": "V", "share": 50}, "added_cations_1e14_per_cm2": {"Dy": 3.63, "V": 3.63}, "method": "Learned potentials made this structure. NEP89 quenched the two films, and PET-MAD relaxed them, and then, with every mass set to 25 u, melted the middle of the stack at 5000 K, held it at 3200 K for 4.5 ps, cooled it to 1400 K in 9 ps and then to 100 K, and relaxed it. r²SCAN in our DFT code at 500 eV (PAW, Γ point, dipole correction) then relaxed it for up to 12 steps, towards 0.12 eV/Å. Atoms tagged 0 stayed where the potentials put them, and those tagged 2 moved as one body. The undoped stacks' and crystalline oxides' values were calculated beforehand in our DFT code, with the same PAW files. A threshold shift is the vacuum step of a blank, which is the same stack with a layer of HfO₂, less this stack's. The learned potential is poor for open 4f shells, so it melted Y in place of Dy, and only the DFT relaxation tells the two apart. There Dy is trivalent, with its 4f electrons held in the core, so their levels are left out of the gap.", "check_against_measurements": "This method missed its check: for six elements, differences between mean shifts were 0.32 V off, where 0.25 was allowed and predicting no change gives 0.44. That supports a large change's direction, and not its size. The other quantities are unchecked. Measured with Dy alone, in other stacks: about −0.25 V from a 1 nm cap, of which an unknown share reached the interface (Van Elshocht et al., Journal of Vacuum Science and Technology B 27, 209, 2009). No measured shift was compared for V.", "limits": "There is no silicon channel, gate metal or fixed charge, and the layer was put at the interface by hand. The potentials have no explicit long-range electrostatics. PET-MAD's energies favour large dipoles more than r²SCAN's do, so it probably exaggerates differences between layers. The slab's free faces can set its gap. The melt's height is fixed by an assumed volume for each oxide, which the added thickness mostly repeats.", "note": "This is one small glass. Its step scatters from glass to glass by 0.6 to 1.2 V, depending on the layer, so only the mean of many is a prediction. A state's shares are as our DFT code divides it among the atoms, and another division would give other shares.", "caution": "Some of these results are doubtful; see the notes after them.", "zero_of_the_shifts": "The blank only adds HfO₂ to HfO₂, which should shift nothing, yet its vacuum step lies 0.26 ± 0.05 V from that of the stack with no layer, for an unknown cause. So the zero of these shifts is unsure by about that much, and those from the blank were mostly more negative than the measured ones.", "threshold_shift_of_all_cells_V": {"mean": -0.297, "standard_error": 0.083, "cells": 126, "mean_from_the_stack_with_no_layer": -0.037}, "r2SCAN": {"vacuum_step_hafnia_less_silica_eV": -2.351, "slab_gap_eV": 1.631, "highest_filled_state_shares": {"O": 0.95, "Si": 0.03, "Hf": 0.0, "Dy": 0.01, "V": 0.01}, "lowest_empty_state_shares": {"O": 0.23, "Si": 0.0, "Hf": 0.02, "Dy": 0.01, "V": 0.74}, "threshold_shift_V": 1.603, "largest_force_left_eV_per_angstrom": 0.081, "dopants": {"Dy": {"effective_coordination_number": 5.26, "oxygen_bond_angstrom": 2.26, "share_of_its_oxygens_on_Si": 0.38, "share_of_its_oxygens_on_Hf": 0.48}, "V": {"effective_coordination_number": 3.71, "oxygen_bond_angstrom": 1.735, "share_of_its_oxygens_on_Si": 0.17, "share_of_its_oxygens_on_Hf": 0.61}}, "Si_O_Si_bridges": 44, "oxygens_on_one_Si": 8, "O_O_bonds": 0}, "structure_from_the_learned_potentials": {"cell_angstrom": [10.5, 10.5, 29.0], "elements": "O Si Si O Si Si O O O O O O O O Si Si O Si O O Si O Si O O O O O O O O O Si Si Si Si O Si O O O O O O O O O Si Si Si O O Si O Si Si Si O O Si O Si O O O O O O O O Si O O O O Hf O Hf Hf O O Hf O O Hf O O O O O O O O O Hf O O O O Hf Hf O Hf Hf Hf O O Hf O Hf O O Hf Hf Hf O Hf O Hf Hf O Hf O O O O O O O O O O O O Hf O O Hf O O Hf Hf O O O O O Dy Dy O O O O O O O Dy O V O O O V V O Dy O V", "tags": "001111010100100111101010100001111000001110011111100001000101111000001001212112212111211222221112121212211222212222211212111111122121111222211212111111111111111111111111", "positions_angstrom": [[3.792, 8.636, 7.423], [7.759, 6.128, 5.69], [0.031, 1.392, 9.23], [5.407, 9.968, 11.933], [0.156, 8.717, 8.807], [1.344, 8.401, 11.734], [2.529, 9.743, 5.494], [4.119, 5.352, 9.643], [0.84, 8.974, 7.298], [9.64, 7.438, 8.663], [9.82, 1.981, 7.826], [0.315, 0.647, 5.806], [1.016, 8.292, 10.153], [5.934, 2.507, 5.4], [5.158, 8.145, 8.165], [6.272, 0.872, 11.748], [7.873, 3.532, 11.522], [3.052, 1.111, 8.933], [5.371, 1.964, 12.588], [5.305, 6.587, 7.782], [0.999, 9.668, 14.184], [7.894, 6.068, 7.301], [5.051, 6.392, 10.577], [7.062, 10.428, 5.354], [6.555, 3.323, 9.248], [6.581, 5.103, 5.242], [7.075, 1.338, 7.552], [5.059, 8.904, 5.117], [7.426, 7.683, 5.281], [5.098, 7.917, 9.799], [3.006, 8.639, 11.787], [6.282, 0.993, 10.133], [7.389, 4.348, 10.216], [0.003, 4.905, 5.829], [1.467, 10.311, 6.579], [2.9, 5.617, 5.623], [6.392, 8.9, 7.422], [5.436, 4.038, 5.708], [3.082, 2.767, 13.984], [4.499, 6.495, 12.058], [9.61, 1.938, 10.422], [0.161, 3.307, 5.676], [8.515, 2.015, 5.503], [6.513, 5.665, 10.543], [0.718, 9.68, 12.535], [0.63, 0.621, 14.898], [1.642, 1.81, 9.662], [8.849, 2.245, 11.825], [6.109, 1.821, 8.765], [7.073, 1.446, 5.934], [10.377, 5.223, 7.428], [4.625, 1.343, 8.132], [3.629, 8.592, 5.788], [8.744, 4.928, 9.498], [6.535, 8.962, 5.783], [9.963, 1.967, 6.206], [4.356, 5.309, 8.047], [2.378, 8.929, 14.55], [9.2, 5.596, 5.108], [4.093, 1.616, 13.572], [3.497, 0.043, 10.064], [3.808, 10.037, 11.578], [10.244, 10.262, 9.172], [1.372, 5.433, 5.155], [4.016, 4.548, 5.036], [2.956, 5.472, 7.249], [5.168, 4.098, 7.323], [2.117, 0.875, 7.653], [9.892, 2.507, 12.986], [3.246, 7.139, 5.216], [9.157, 5.873, 8.281], [7.812, 0.999, 12.227], [4.35, 7.483, 23.964], [9.938, 1.291, 18.058], [0.853, 10.297, 23.919], [6.062, 0.073, 19.825], [2.631, 9.149, 18.405], [0.852, 3.677, 22.429], [4.353, 8.929, 22.442], [9.607, 3.925, 18.211], [6.105, 5.092, 21.947], [2.698, 5.424, 19.868], [0.828, 6.3, 16.684], [7.766, 1.146, 19.485], [4.352, 3.676, 22.431], [7.556, 4.517, 16.501], [4.433, 6.514, 19.984], [6.104, 10.342, 21.957], [0.852, 5.043, 23.904], [7.85, 10.296, 23.918], [7.854, 5.044, 23.904], [2.603, 5.091, 21.948], [7.945, 3.985, 20.322], [9.292, 6.486, 18.153], [2.597, 0.094, 19.828], [7.85, 2.239, 23.96], [7.768, 6.492, 20.151], [7.85, 7.484, 23.962], [4.418, 1.263, 20.014], [6.101, 6.339, 23.534], [7.848, 7.874, 18.724], [4.35, 2.237, 23.962], [0.852, 8.931, 22.444], [0.898, 2.647, 18.615], [7.992, 2.62, 18.032], [2.603, 2.562, 22.147], [9.602, 7.816, 22.152], [7.852, 8.93, 22.443], [9.601, 10.343, 21.962], [6.159, 5.156, 19.875], [6.101, 7.816, 22.151], [2.602, 10.343, 21.96], [9.601, 6.338, 23.534], [9.6, 1.095, 23.543], [2.602, 6.338, 23.534], [0.861, 1.241, 20.121], [9.569, 5.254, 19.863], [0.852, 2.239, 23.958], [9.659, 0.04, 19.779], [6.102, 1.092, 23.541], [6.133, 6.394, 18.03], [9.518, 5.217, 16.361], [10.278, 5.184, 14.464], [4.309, 3.954, 20.233], [0.771, 3.898, 20.265], [3.202, 0.566, 12.678], [4.334, 9.216, 20.264], [9.601, 2.564, 22.148], [4.356, 10.295, 23.916], [2.779, 5.458, 15.19], [4.353, 5.042, 23.904], [2.932, 6.496, 17.937], [0.749, 9.224, 20.224], [0.899, 6.392, 19.859], [4.332, 8.025, 18.496], [9.603, 5.091, 21.946], [6.1, 2.563, 22.148], [7.851, 3.678, 22.429], [2.603, 7.817, 22.152], [9.398, 9.197, 18.113], [4.295, 2.712, 18.481], [2.602, 1.094, 23.542], [7.967, 9.2, 20.314], [0.852, 7.483, 23.963], [10.252, 8.744, 14.795], [8.76, 6.858, 15.517], [6.218, 3.537, 18.594], [3.297, 7.139, 13.682], [9.213, 0.055, 16.101], [7.016, 9.941, 15.9], [4.576, 9.044, 16.57], [8.146, 1.89, 16.297], [5.497, 1.036, 17.707], [4.564, 4.156, 16.817], [4.73, 0.846, 14.918], [0.999, 3.761, 16.444], [0.966, 2.857, 14.295], [8.848, 7.08, 12.867], [9.811, 6.957, 14.094], [5.518, 6.166, 15.354], [6.176, 8.995, 18.533], [2.584, 1.523, 18.254], [2.167, 5.201, 16.682], [5.462, 10.443, 16.239], [1.174, 7.114, 12.738], [0.832, 7.882, 18.298], [2.548, 4.06, 18.35], [5.914, 5.223, 16.59]]}, "structure_after_r2SCAN": {"cell_angstrom": [10.5, 10.5, 29.0], "elements": "O Si Si O Si Si O O O O O O O O Si Si O Si O O Si O Si O O O O O O O O O Si Si Si Si O Si O O O O O O O O O Si Si Si O O Si O Si Si Si O O Si O Si O O O O O O O O Si O O O O Hf O Hf Hf O O Hf O O Hf O O O O O O O O O Hf O O O O Hf Hf O Hf Hf Hf O O Hf O Hf O O Hf Hf Hf O Hf O Hf Hf O Hf O O O O O O O O O O O O Hf O O Hf O O Hf Hf O O O O O Dy Dy O O O O O O O Dy O V O O O V V O Dy O V", "tags": "001111010100100111101010100001111000001110011111100001000101111000001001212112212111211222221112121212211222212222211212111111122121111222211212111111111111111111111111", "positions_angstrom": [[3.792, 8.636, 7.423], [7.759, 6.128, 5.69], [0.073, 1.391, 9.216], [5.465, 9.92, 11.866], [0.161, 8.713, 8.776], [1.458, 8.486, 11.568], [2.529, 9.743, 5.494], [4.129, 5.347, 9.643], [0.84, 8.974, 7.298], [9.636, 7.437, 8.684], [9.82, 1.981, 7.826], [0.315, 0.647, 5.806], [1.154, 8.275, 10.01], [5.934, 2.507, 5.4], [5.158, 8.145, 8.165], [6.365, 0.784, 11.609], [7.865, 3.486, 11.488], [3.076, 1.108, 8.899], [5.493, 1.978, 12.312], [5.305, 6.587, 7.782], [1.083, 9.838, 13.905], [7.894, 6.068, 7.301], [5.078, 6.39, 10.546], [7.062, 10.428, 5.354], [6.507, 3.287, 9.281], [6.581, 5.103, 5.242], [7.075, 1.338, 7.552], [5.059, 8.904, 5.117], [7.426, 7.683, 5.281], [5.127, 7.921, 9.793], [3.109, 8.641, 11.714], [6.387, 0.855, 10.01], [7.384, 4.326, 10.192], [0.003, 4.905, 5.829], [1.467, 10.311, 6.579], [2.9, 5.617, 5.623], [6.392, 8.9, 7.422], [5.436, 4.038, 5.708], [3.303, 2.845, 13.748], [4.544, 6.52, 12.021], [9.702, 1.967, 10.44], [0.161, 3.307, 5.676], [8.515, 2.015, 5.503], [6.533, 5.651, 10.525], [0.874, 9.844, 12.246], [0.784, 0.815, 14.559], [1.698, 1.809, 9.67], [8.838, 2.211, 11.788], [6.109, 1.801, 8.741], [7.073, 1.446, 5.934], [10.377, 5.223, 7.428], [4.625, 1.343, 8.132], [3.629, 8.592, 5.788], [8.74, 4.892, 9.475], [6.535, 8.962, 5.783], [9.963, 1.967, 6.206], [4.356, 5.309, 8.047], [2.392, 9.082, 14.397], [9.2, 5.596, 5.108], [4.221, 1.66, 13.285], [3.538, -0.06, 9.914], [3.89, 10.025, 11.426], [10.272, 10.262, 9.185], [1.372, 5.433, 5.155], [4.016, 4.548, 5.036], [2.956, 5.472, 7.249], [5.168, 4.098, 7.323], [2.117, 0.875, 7.653], [9.748, 2.457, 13.057], [3.246, 7.139, 5.216], [9.157, 5.873, 8.281], [7.885, 0.885, 12.137], [4.311, 7.67, 23.248], [9.844, 1.518, 17.38], [0.813, 10.484, 23.203], [5.984, 0.249, 19.116], [2.619, 9.288, 17.685], [0.813, 3.864, 21.713], [4.313, 9.116, 21.726], [9.589, 4.142, 17.498], [6.065, 5.279, 21.231], [2.643, 5.613, 19.18], [0.78, 6.294, 16.07], [7.715, 1.324, 18.867], [4.312, 3.864, 21.715], [7.459, 4.636, 15.814], [4.386, 6.685, 19.306], [6.065, 10.529, 21.241], [0.812, 5.23, 23.188], [7.81, 10.484, 23.202], [7.815, 5.231, 23.188], [2.563, 5.278, 21.232], [7.918, 4.171, 19.591], [9.252, 6.713, 17.47], [2.535, 0.237, 19.113], [7.81, 2.426, 23.244], [7.713, 6.683, 19.426], [7.81, 7.671, 23.246], [4.345, 1.453, 19.398], [6.062, 6.526, 22.818], [7.81, 8.072, 17.988], [4.31, 2.424, 23.246], [0.813, 9.118, 21.728], [0.855, 2.825, 17.929], [7.956, 2.807, 17.426], [2.563, 2.75, 21.43], [9.563, 8.003, 21.436], [7.812, 9.117, 21.726], [9.561, 10.53, 21.246], [6.121, 5.324, 19.171], [6.062, 8.003, 21.435], [2.562, 10.53, 21.243], [9.562, 6.525, 22.818], [9.561, 1.283, 22.827], [2.562, 6.526, 22.818], [0.803, 1.412, 19.422], [9.544, 5.473, 19.138], [0.812, 2.426, 23.242], [9.604, 0.219, 19.075], [6.062, 1.279, 22.824], [6.074, 6.521, 17.348], [9.369, 5.428, 15.646], [10.188, 5.35, 13.839], [4.276, 4.135, 19.551], [0.729, 4.098, 19.568], [3.272, 0.654, 12.415], [4.307, 9.388, 19.557], [9.561, 2.751, 21.432], [4.316, 10.482, 23.2], [2.714, 5.524, 14.533], [4.313, 5.23, 23.188], [2.93, 6.619, 17.198], [0.717, 9.399, 19.486], [0.871, 6.601, 19.088], [4.281, 8.138, 17.804], [9.563, 5.278, 21.23], [6.06, 2.751, 21.431], [7.811, 3.865, 21.713], [2.563, 8.004, 21.436], [9.354, 9.415, 17.415], [4.24, 2.839, 17.846], [2.562, 1.281, 22.825], [7.908, 9.361, 19.593], [0.812, 7.67, 23.247], [10.267, 8.958, 14.417], [8.734, 7.086, 14.907], [6.149, 3.674, 17.917], [3.63, 7.407, 13.692], [9.185, 0.347, 15.434], [7.101, 9.887, 15.353], [4.641, 8.825, 15.792], [7.85, 1.978, 15.75], [5.387, 1.033, 17.156], [4.472, 4.321, 16.172], [4.849, 0.771, 14.542], [1.105, 3.753, 15.84], [1.158, 2.948, 13.805], [8.992, 7.405, 12.243], [9.907, 7.173, 13.494], [5.474, 6.333, 14.725], [6.109, 9.179, 17.766], [2.533, 1.667, 17.581], [2.162, 5.261, 16.045], [5.555, 10.3, 15.781], [1.159, 7.283, 12.624], [0.772, 8.076, 17.467], [2.526, 4.196, 17.734], [5.847, 5.337, 15.941]]}, "notes_on_the_results": {"known_limit": "Where our DFT code holds a lanthanide's 4f shell in the core, it uses pslibrary's PAW files with an added f projector. That projector was set by agreement with VASP, so a repeat in VASP isn't wholly independent. "}, "run_times": ["melt and quench of 2 cells with the learned potential PET-MAD, 64 runs (168 atoms): 2,543 to 5,725 s each on 4 vCPUs (AMD EPYC, Intel Xeon).", "r²SCAN relaxation in our DFT code, 128 runs (168 atoms): 115 to 1,198 s each on 16 vCPUs (AMD EPYC, Intel Xeon).", "HSE06 single point in our DFT code, 4 runs (168 atoms): 693 to 1,513 s each on 16 vCPUs (AMD EPYC, Intel Xeon)."]}